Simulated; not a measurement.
{"series": "Capture at the levels of Hf_Ga–v_Ga in β-Ga₂O₃", "what_changes": "the charge", "about": "These values are gathered from the members' own records, and the series may have further members that aren't given here. A pair of members is compared in the methods that have both. The methods disagree on it if two put it in opposite orders, each by more than any stated margin, and it's otherwise too close to tell if one is within that margin. Signs are counted likewise. A percentage is null where the mean size is within the margin. Agreement between methods doesn't show that they're right.", "quantities": [{"quantity": "the level above the valence band, in eV", "methods_and_checks": ["DFT, in supercells of 120 to 224 sites, with the screened hybrid HSE06, r²SCAN with 1/ε∞ of exact exchange (DD-r²SCAN), the middle-range hybrid HISS and plain r²SCAN. Each has its own band edges and its own curves, along the line between the two charges' minima. A small v is a vacancy. HSE06's levels passed their lab check, missing 55 measured ones, mostly in Si, Ge and GaN, by 0.13 eV on average (10% of the gap), while HISS's and r²SCAN's failed it. HSE06's differences within a host missed by 0.14 eV, nearly their own mean size, its only three in oxides were about 0.4 eV too shallow, and no gate oxide or silicon nitride was checked."], "members": [{"member": "(+2/+1)", "note": "It lies on site 1 of Ga's 2 kinds (4 O at a mean 1.84 Å in the crystal) and site 1 of Ga's 2 kinds (4 O at a mean 1.84 Å in the crystal). +1 is never the stable charge. Its own record has further notes. Its +2 is a form that was reached from a neighbouring charge, 0.39 eV (9% of the gap) under its start, and other members may have such a form uncounted.", "HSE06": 1.24, "DD-r²SCAN": 1.98, "HISS": 1.82, "r²SCAN": 0.37}, {"member": "(0/-1)", "note": "It lies on site 1 of Ga's 2 kinds (4 O at a mean 1.84 Å in the crystal) and site 1 of Ga's 2 kinds (4 O at a mean 1.84 Å in the crystal). -1 is never the stable charge. Its own record has further notes. In Hf_Ga–v_Ga(0), Hf has left its site. In Hf_Ga–v_Ga(-1), Hf has left its site.", "HSE06": 1.9, "DD-r²SCAN": 2.75, "HISS": 2.58, "r²SCAN": 1.03}], "agreement": {"margin": 0.03, "all methods": {"on_each_member's_sign": {"disagree": 0}, "on_each_pair's_order": {"disagree": 0}}, "DD-r²SCAN against HSE06": {"on_each_member's_sign": {"disagree": 0}, "on_each_pair's_order": {"disagree": 0}, "mean_difference": 0.795, "mean_absolute_difference_as_percent_of_the_mean_size": 50.6, "mean_absolute_difference_in_changes_between_members_as_percent_of_their_mean_size": 16.7}, "HISS against HSE06": {"on_each_member's_sign": {"disagree": 0}, "on_each_pair's_order": {"disagree": 0}, "mean_difference": 0.63, "mean_absolute_difference_as_percent_of_the_mean_size": 40.1, "mean_absolute_difference_in_changes_between_members_as_percent_of_their_mean_size": 15.2}, "r²SCAN against HSE06": {"on_each_member's_sign": {"disagree": 0}, "on_each_pair's_order": {"disagree": 0}, "mean_difference": -0.87, "mean_absolute_difference_as_percent_of_the_mean_size": 55.4, "mean_absolute_difference_in_changes_between_members_as_percent_of_their_mean_size": 0.0}}}, {"quantity": "the mean of the two charges' relaxation energies, in eV", "methods_and_checks": ["DFT, in supercells of 120 to 224 sites, with the screened hybrid HSE06, r²SCAN with 1/ε∞ of exact exchange (DD-r²SCAN), the middle-range hybrid HISS and plain r²SCAN. Each has its own band edges and its own curves, along the line between the two charges' minima. A small v is a vacancy. These missed their lab check: 20 in HSE06, mostly in GaN, were too large by 0.17 eV on average (53% of their mean), as an offset and not a factor, though changes within a host were good to 28%."], "members": [{"member": "(+2/+1)", "note": "It lies on site 1 of Ga's 2 kinds (4 O at a mean 1.84 Å in the crystal) and site 1 of Ga's 2 kinds (4 O at a mean 1.84 Å in the crystal). +1 is never the stable charge. Its own record has further notes. Its +2 is a form that was reached from a neighbouring charge, 0.39 eV (9% of the gap) under its start, and other members may have such a form uncounted. r²SCAN's rests on an extended curve.", "DD-r²SCAN": 2.15, "HISS": 2.24, "r²SCAN": 1.59}, {"member": "(0/-1)", "note": "It lies on site 1 of Ga's 2 kinds (4 O at a mean 1.84 Å in the crystal) and site 1 of Ga's 2 kinds (4 O at a mean 1.84 Å in the crystal). -1 is never the stable charge. Its own record has further notes. In Hf_Ga–v_Ga(0), Hf has left its site. In Hf_Ga–v_Ga(-1), Hf has left its site. r²SCAN's rests on an extended curve.", "HSE06": 1.27, "DD-r²SCAN": 1.38, "HISS": 1.44, "r²SCAN": 0.9}]}, {"quantity": "the classical barrier to capturing an electron, in eV, where the level is in the gap and the curves give one under 2.5", "methods_and_checks": ["DFT, in supercells of 120 to 224 sites, with the screened hybrid HSE06, r²SCAN with 1/ε∞ of exact exchange (DD-r²SCAN), the middle-range hybrid HISS and plain r²SCAN. Each has its own band edges and its own curves, along the line between the two charges' minima. A small v is a vacancy. These missed their lab check: half of 16 in HSE06 were 0.12 to 2.3 eV where the measured activation energy is under 0.09, so a high one doesn't show that the real capture is slow."], "members": [{"member": "(+2/+1)", "note": "It lies on site 1 of Ga's 2 kinds (4 O at a mean 1.84 Å in the crystal) and site 1 of Ga's 2 kinds (4 O at a mean 1.84 Å in the crystal). +1 is never the stable charge. Its own record has further notes. Its +2 is a form that was reached from a neighbouring charge, 0.39 eV (9% of the gap) under its start, and other members may have such a form uncounted. HSE06's, DD-r²SCAN's and r²SCAN's rest on an extended curve.", "HSE06": 0.03, "r²SCAN": 0.04}, {"member": "(0/-1)", "note": "It lies on site 1 of Ga's 2 kinds (4 O at a mean 1.84 Å in the crystal) and site 1 of Ga's 2 kinds (4 O at a mean 1.84 Å in the crystal). -1 is never the stable charge. Its own record has further notes. In Hf_Ga–v_Ga(0), Hf has left its site. In Hf_Ga–v_Ga(-1), Hf has left its site. HSE06's, DD-r²SCAN's and HISS's rest on an extended curve."}]}, {"quantity": "the classical barrier to capturing a hole, in eV, where the level is in the gap and the curves give one under 2.5", "methods_and_checks": ["DFT, in supercells of 120 to 224 sites, with the screened hybrid HSE06, r²SCAN with 1/ε∞ of exact exchange (DD-r²SCAN), the middle-range hybrid HISS and plain r²SCAN. Each has its own band edges and its own curves, along the line between the two charges' minima. A small v is a vacancy. These missed their lab check: half of 16 in HSE06 were 0.12 to 2.3 eV where the measured activation energy is under 0.09, so a high one doesn't show that the real capture is slow."], "members": [{"member": "(+2/+1)", "note": "It lies on site 1 of Ga's 2 kinds (4 O at a mean 1.84 Å in the crystal) and site 1 of Ga's 2 kinds (4 O at a mean 1.84 Å in the crystal). +1 is never the stable charge. Its own record has further notes. Its +2 is a form that was reached from a neighbouring charge, 0.39 eV (9% of the gap) under its start, and other members may have such a form uncounted. HSE06's, DD-r²SCAN's and HISS's rest on an extended curve.", "HSE06": 0.04, "DD-r²SCAN": 0.0, "HISS": 0.01}, {"member": "(0/-1)", "note": "It lies on site 1 of Ga's 2 kinds (4 O at a mean 1.84 Å in the crystal) and site 1 of Ga's 2 kinds (4 O at a mean 1.84 Å in the crystal). -1 is never the stable charge. Its own record has further notes. In Hf_Ga–v_Ga(0), Hf has left its site. In Hf_Ga–v_Ga(-1), Hf has left its site. HSE06's, DD-r²SCAN's, HISS's and r²SCAN's rest on an extended curve.", "HSE06": 0.09, "r²SCAN": 0.0}]}]}